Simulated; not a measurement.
{"formula": "Rb2YScTe4", "space_group": "P2/m", "property": "point defect", "of": {"defect": "Te vacancy", "site": ["Te", "2n", 0.2786, 0.5, 0.306]}, "method": {"name": "r²SCAN+rVV10 supercell at one k-point, searched from several starting structures in PBEsol, corrected for its size, and set against HSE06's band edges", "program": "VASP 6.6.1, with our DFT code for the band edges and the permittivity, and pydefect 0.10.1 for the correction", "known_error": "Seven anion vacancies' levels were 0.6 eV from measured ones on average; formation energies were 0.5 eV off for Schottky and Frenkel pairs, nearly all in halides, and a like calculation of neutral oxygen vacancies was 0.8 eV off."}, "notes": ["Charges from +2 to 0 were calculated, in a supercell of 48 atoms whose images lie 9.8 Å apart. There, at one mean-value k-point, away from Γ, VASP relaxed seven defect structures with PBEsol, and then, with r²SCAN+rVV10, the best at each charge that the defect held. A relaxation stops, often at its first step in the second functional, once it is predicted to gain under 4 meV more in the first or 8 meV in the second, and that gain is counted. One that runs out of steps may have up to 50 meV left. The size correction (after Kumagai and Oba) uses a static permittivity of 7.7 to 15.2 by axis. Of two sites it is on the one that is lowest at a charge of +2, by 0.17 eV in PBEsol. Its other charges were started only there, and on another site its levels may differ.", "The remaining notes are on the crystal's structure and ground state.", "The gap in r²SCAN+rVV10 is typically 20 to 30% too narrow, by our tests.", "With spin–orbit coupling a gap in r²SCAN+rVV10 is usually too narrow, so it needn't be nearer the real one than the gap without."], "caution": "Some of these results are doubtful; see the notes after them.", "values": {"host_band_gap_eV": 1.76, "stable_charges": [2, 1, 0], "further_charges_may_be_stable": true, "transition_levels": [{"charges": "+2/+1", "above_valence_band_eV": 0.99, "below_conduction_band_eV": 0.77}, {"charges": "+1/0", "above_valence_band_eV": null, "below_conduction_band_eV": null}], "formation_energy_with_fermi_level_at_valence_band_top_eV": {"+2": -1.07, "+1": -0.08, "0": null}, "formation_energy_with_fermi_level_in_mid_gap_eV": 0.69, "growth_for_these_energies": {"favours_the_defect": "most", "chemical_potentials_from_elements_at_0_K_eV": {"Te": -2.68}, "in_equilibrium_with": ["the phases into which the crystal would decompose, in its place", "solid RbScTe₂ (structure by analogy)", "solid Rb₂Te from the Materials Project", "solid Sc₂Te from the Materials Project"]}, "opposite_growth": {"chemical_potentials_from_elements_at_0_K_eV": {"Te": -0.01}, "in_equilibrium_with": ["the phases into which the crystal would decompose, in its place", "solid RbScTe₂ (structure by analogy)", "solid Rb₂Te₅ from the Materials Project", "solid RbSc₃Te₅ (structure by analogy)"], "adds_to_formation_energy_eV": 2.66}, "unpaired_electrons": {"+2": 0, "+1": 1}, "capture_of_a_carrier": {"charge_before": 1, "captures": "hole", "zero_phonon_line_eV": 0.99, "relaxation_energy_eV": 0.29, "mean_phonon_energy_meV": 17, "huang_rhys_factor": 16.8, "classical_barrier_to_nonradiative_capture_eV": 0.42, "emission_peak_if_radiative_eV": 0.7, "emission_width_at_300_K_eV": 0.3}}, "structure": {"cell": {"a": 7.622, "b": 4.396, "c": 8.789, "beta": 106.77}, "sites": [["Rb", "1a", 0, 0, 0], ["Rb", "1e", 0.5, 0.5, 0], ["Y", "1f", 0, 0.5, 0.5], ["Sc", "1g", 0.5, 0, 0.5], ["Te", "2m", 0.2433, 0, 0.6993], ["Te", "2n", 0.2786, 0.5, 0.306]], "relaxed_in": "r²SCAN+rVV10", "starting_structure": "a calculated one from the Alexandria database"}, "ground_state": {"method": "r²SCAN+rVV10", "program": "our DFT code", "energy_above_hull_meV_per_atom": 8, "magnetic_order": "none"}, "notes_on_the_results": {"notes": ["Aligned by the mean electrostatic potential, HSE06's valence-band top lies 0.20 eV below r²SCAN+rVV10's, and its conduction-band bottom 0.25 eV above r²SCAN+rVV10's, whose gap is 1.31 eV with the supercell's settings. These values leave out spin–orbit coupling, which narrows the ground state's gap by 0.29 eV. Unless it is said below, a deep level stays put while those edges move, so its depth changes by that edge's shift.", "The level (+1/0) isn't given: a further electron may well be held like the one before it, but this method can't show how deeply. It isn't known whether the defect can turn negative.", "At a charge of +2, its 2 nearest Sc (at first 2.99 Å away) move about 0.4 Å outwards, its nearest Y (at first 3.08 Å away) moves about 0.35 Å outwards, and its 3 nearest Rb (at first 3.56 to 3.64 Å away) move by up to 0.1 Å outwards and 0.2 Å inwards. At a charge of +1, with one unpaired electron and 68% of the atoms' spin on two Sc and one Y, its 2 nearest Sc (at first 2.99 Å away) move about 0.25 Å outwards, its nearest Y (at first 3.08 Å away) moves about 0.25 Å outwards, and its 3 nearest Rb (at first 3.56 to 3.64 Å away) move by up to 0.3 Å inwards.", "These energies put the crystal 8 meV per atom above its competing phases of other formulas, which is within the functional's error, so it is taken as level with them, which narrows the chemical potentials' range or fixes them.", "At a charge of +1 the defect can capture a hole from the valence-band top, which frees 0.99 eV. The atoms then move, by 3.0 amu^½ Å in mass-weighted distance, and give 0.29 eV to phonons, so the emission peaks at 0.70 eV. Of that relaxation, 0.11 eV is the correction for the cell's size, mostly for the ions' polarisation beyond it. The motion and its forces are only those within the cell. By the forces that set off that motion, the phonons' mean energy is 17 meV, and so the Huang–Rhys factor is 17. That makes the band 0.17 eV wide at half its height in the cold, and 0.30 eV at 300 K. The two states' parabolas cross 0.42 eV up, which is the classical barrier to capture without light. Any error in HSE06's gap passes into these energies. Stiff modes rule the phonons' mean energy, so the Huang–Rhys factor is a lower bound. In our tests in GaN, this method's emission peaks were 0.15 to 0.9 eV too low.", "These numbers aren't settled, and are only for information. With the Fermi level at the valence-band top, the formation energy came out at 1.62 eV or less at a charge of 0. A bound isn't a run's energy, but that of the next charge with a weakly bound carrier added.", "With the Fermi level less than 0.54 eV above the valence-band top its energy is below zero, so it would form until it had pushed the Fermi level back."]}, "run_times": {"this_property": ["Our DFT code, r²SCAN single point, 2 runs (8 atoms): 12 s (36 k-points) and 16 s (140 k-points) on 4 vCPUs (Intel Xeon).", "Our DFT code, r²SCAN single point with band energies (8 atoms, 36 k-points, bands at 96 k-points): 5 s on 16 vCPUs (AMD EPYC).", "Our DFT code, r²SCAN single point with band energies, 2 runs (8 atoms): 12 s (36 k-points, bands at 21 k-points) and 15 s (72 k-points, bands at 4 k-points) on 4 vCPUs (Intel Xeon).", "Our DFT code, HSE06 single point with band energies (8 atoms, 48 k-points, bands at 2 k-points): 2.4 min on 16 vCPUs (Intel Xeon).", "Our DFT code, r²SCAN DFPT Γ-point phonons, permittivity and Born charges with their ground state (8 atoms, 80 k-points, further k-points of its own for the field's response): 43 s on 16 vCPUs (AMD EPYC).", "pydefect, finite-size charge corrections, 11 runs: 2 to 4 s each on 4 vCPUs, summing to 28 s.", "Its runs, timed or not, include those on the perfect crystal, and any on an element, but not those behind its hull of competing phases."]}}